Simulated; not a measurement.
{"series": "Films of melt-quenched TaN between two crystals of MoSi2(110)", "what_changes": "the film's thickness", "about": "These values are gathered from the members' own records, and the series may have further members that aren't given here. A pair of members is compared in the methods that have both. The methods disagree on it if two put it in opposite orders, each by more than any stated margin, and it's otherwise too close to tell if one is within that margin. Signs are counted likewise. A percentage is null where the mean size is within the margin. Agreement between methods doesn't show that they're right.", "quantities": [{"quantity": "the specific resistance at 300 K, in fΩ m²", "methods_and_checks": ["Landauer transmission at zero bias between perfect leads, by plane-wave DFT, with every method on one structure. The value is 1/G − (1/G₁ + 1/G₂)/2, where G₁ and G₂ are the ballistic conductances of the two leads alone. Each quenched film is another random sample. In our first ten, a film's three samples spanned a median 19% in resistance, and 5% (but up to 42%) in rigid work. So a difference of that size between members may be chance, however well the methods agree on it. This method missed its lab check. On sharp joins of 27 pairs of elemental metals, the main method differed from the resistances measured in cold, mostly sputtered multilayers by a factor of 1.8 on average, with 16 too high, and several off by over threefold. A magnet counted by a quarter of the sum of its two spins' resistances. Without the 4 pairs that mix most in those samples the mean factor was 1.6. Where two pairs' measurements differ by over 75%, it ordered them rightly 83% of the time. Through a layer of h-BN it was many orders of magnitude under the one measurement, whose transferred sheet may not have been in clean contact. We found no usable measurement for a conducting liner, a residue or a compound's join."], "members": [{"member": "about 5 Å of melt-quenched TaN", "note": "The film is disordered, apart from any layering: in its most ordered slice of 16 heavy atoms, the strongest Bragg peak off the normal has 0.78 of a lattice's amplitude, against 0.64 for random places. Of its 18 N atoms, the lower lead bonds to 2 and the upper to 4. In r²SCAN, PBEsol and LAK: a crystal has few channels. Other samples, in r²SCAN: 17.1 (0.18 J/m² higher) and 12.9 (0.18 J/m² higher).", "r²SCAN": 25.2, "PBEsol": 22.1, "LAK": 29.7}, {"member": "about 10 Å of melt-quenched TaN", "note": "The film is disordered, apart from any layering: in its most ordered slice of 16 heavy atoms, the strongest Bragg peak off the normal has 0.77 of a lattice's amplitude, against 0.70 for random places. Of its 37 N atoms, the lower lead bonds to 3 and the upper to 3. In r²SCAN, PBEsol and LAK: a crystal has few channels. Other samples, in r²SCAN: 21.1 (0.07 J/m² higher) and 15.4 (0.21 J/m² higher).", "r²SCAN": 16.1, "PBEsol": 15.5, "LAK": 19.1}], "agreement": {"margin": 0.02, "all methods": {"on_each_member's_sign": {"agree": 2, "disagree": 0}, "on_each_pair's_order": {"agree": 1, "disagree": 0}}, "PBEsol against r²SCAN": {"on_each_member's_sign": {"agree": 2, "disagree": 0}, "on_each_pair's_order": {"agree": 1, "disagree": 0}, "mean_difference": -1.85, "mean_absolute_difference_as_percent_of_the_mean_size": 9.0, "mean_absolute_difference_in_changes_between_members_as_percent_of_their_mean_size": 27.5}, "LAK against r²SCAN": {"on_each_member's_sign": {"agree": 2, "disagree": 0}, "on_each_pair's_order": {"agree": 1, "disagree": 0}, "mean_difference": 3.75, "mean_absolute_difference_as_percent_of_the_mean_size": 18.2, "mean_absolute_difference_in_changes_between_members_as_percent_of_their_mean_size": 16.5}}}, {"quantity": "the least rigid work of separation that was found, in J/m²", "methods_and_checks": ["Plane-wave DFT, at 0 K, with the other methods as single points. Each quenched film is another random sample. In our first ten, a film's three samples spanned a median 19% in resistance, and 5% (but up to 42%) in rigid work. So a difference of that size between members may be chance, however well the methods agree on it. The stack is parted at the weakest rigid cut that was found, which may run through the film, along one of its faces or just inside a lead. The rigid work of separation leaves each half's atoms as they were. Works of adhesion missed our lab check, on 12 similar pairs, nearly all with Cu. Clean cells at 0 K differed from the measurements, most of which were made hot, by 99% of their size on average (10 too high)."], "members": [{"member": "about 5 Å of melt-quenched TaN", "note": "The film is disordered, apart from any layering: in its most ordered slice of 16 heavy atoms, the strongest Bragg peak off the normal has 0.78 of a lattice's amplitude, against 0.64 for random places. Of its 18 N atoms, the lower lead bonds to 2 and the upper to 4. The cut parts the whole film cleanly from the upper lead. Other samples, in r²SCAN: 3.61 and 3.05.", "r²SCAN": 3.74, "PBEsol": 3.99, "RPBE": 3.16}, {"member": "about 10 Å of melt-quenched TaN", "note": "The film is disordered, apart from any layering: in its most ordered slice of 16 heavy atoms, the strongest Bragg peak off the normal has 0.77 of a lattice's amplitude, against 0.70 for random places. Of its 37 N atoms, the lower lead bonds to 3 and the upper to 3. The cut parts the whole film cleanly from the upper lead. Other samples, in r²SCAN: 4.01 and 3.66.", "r²SCAN": 3.93, "PBEsol": 4.17, "RPBE": 3.33}], "agreement": {"margin": 0.05, "all methods": {"on_each_member's_sign": {"agree": 2, "disagree": 0}, "on_each_pair's_order": {"agree": 1, "disagree": 0}}, "PBEsol against r²SCAN": {"on_each_member's_sign": {"agree": 2, "disagree": 0}, "on_each_pair's_order": {"agree": 1, "disagree": 0}, "mean_difference": 0.245, "mean_absolute_difference_as_percent_of_the_mean_size": 6.4, "mean_absolute_difference_in_changes_between_members_as_percent_of_their_mean_size": 5.3}, "RPBE against r²SCAN": {"on_each_member's_sign": {"agree": 2, "disagree": 0}, "on_each_pair's_order": {"agree": 1, "disagree": 0}, "mean_difference": -0.59, "mean_absolute_difference_as_percent_of_the_mean_size": 15.4, "mean_absolute_difference_in_changes_between_members_as_percent_of_their_mean_size": 10.5}}}]}